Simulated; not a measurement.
{"formula": "BN", "space_group": "P6_3/mmc", "property": "lattice thermal conductivity", "of": {"temperature_K": 300}, "method": {"name": "the phonons' Boltzmann equation with three-phonon, four-phonon and isotope scattering, and wave-like tunnelling between branches, on forces from r²SCAN+rVV10", "program": "The DFT code, phono3py 4.13 and FourPhonon 1.3, with our own scripts for the force constants", "known_error": "In our test of r²SCAN+rVV10 near 300 K on 14 crystals of layers or chains, and none of molecules, it was typically a factor of 1.4 from the measured value, and mostly too high."}, "notes": ["The conductivity is a mean over directions, for the perfect lattice as it is at 0 K, whether or not that survives to this temperature.", "The force constants were fitted to the forces in 84 randomly displaced supercells, with Born charges found by perturbation theory with r²SCAN.", "Across weak bonds the value is the least sure: in three layered crystals, other random supercells moved it by 11 to 24%, and the ratio of the best direction to the worst by up to 37%.", "The strongest bonds set the cubic forces' share, which says little of a loosely held atom.", "The carriers' medians are weighted by the heat that each mode carries, and that of the free path needn't be the product of the other two. These medians follow whichever modes still carry the heat, so more scattering can raise them.", "The carriers' speed along a direction is only its part that way, and the figures that name no direction are of the mean.", "Branches are counted from the lowest at each wavevector.", "The phonons' mesh has 3,969 wavevectors, and a listed mode's share of the heat is that of all its equivalent wavevectors together. The modes nearest Γ also stand for the longer waves that the mesh misses, so their shares, and those of the lowest frequencies, depend on the mesh.", "The grains' walls are taken to scatter every phonon. The values by axis within one grain have the bulk crystal's tunnelling.", "Wavevectors q are in the reciprocal axes of the conventional cell.", "The remaining notes are on the crystal's structure and ground state.", "A crystal with this formula and space group has been made, but this one began from another, predicted structure, and needn't have the same arrangement of atoms.", "The gap in r²SCAN+rVV10 is typically 20 to 30% too narrow, by our tests."], "caution": "Some of these results are doubtful; see the notes after them.", "structure": {"cell": {"a": 2.5, "c": 6.587}, "sites": [["B", "2b", 0, 0, 0.25], ["N", "2c", "1/3", "2/3", 0.25]], "relaxed_in": "r²SCAN+rVV10", "starting_structure": "a calculated one from the Alexandria database"}, "values": {"conductivity_W_per_m_K": 240, "conductivity_by_axis_W_per_m_K": {"a": 350, "b": 350, "c": 7.6}, "isotopically_pure_conductivity_W_per_m_K": 290, "conductivity_in_100_nm_grains_W_per_m_K": 110, "conductivity_by_axis_within_one_100_nm_grain_W_per_m_K": {"a": 160, "b": 160, "c": 4.8}, "frequency_below_which_heat_is_carried_in_100_nm_grains_cm-1": {"50%": 319, "90%": 750}, "percent_of_heat_by_the_lowest_three_branches_in_100_nm_grains": 44, "lattice_thermal_diffusivity_mm2_per_s": 130, "isochoric_heat_capacity_MJ_per_m3_K": 1.82, "heat_carriers": {"median_free_path_nm": 98, "median_speed_km_per_s": 11, "median_lifetime_ps": 7.5, "percent_of_heat_capacity_that_carries_half_the_heat": 8.1}, "heat_carriers_along_the_best_direction": {"median_speed_km_per_s": 9.9, "median_lifetime_ps": 7.5, "percent_of_heat_capacity_that_carries_half_the_heat": 4.8}, "heat_carriers_along_the_worst_direction": {"median_speed_km_per_s": 2.3, "median_lifetime_ps": 7.2, "percent_of_heat_capacity_that_carries_half_the_heat": 1.1}, "frequency_below_which_heat_is_carried_cm-1": {"50%": 242, "90%": 704}, "percent_of_heat_by_frequency_cm-1": {"0 to 100": 16, "100 to 200": 27, "200 to 300": 17, "300 to 400": 10, "400 to 500": 4, "500 to 600": 2, "600 to 700": 12, "700 to 800": 7, "over 800": 4}, "percent_of_heat_by_branch": {"1": 13, "2": 15, "3": 22, "4": 16, "5": 13, "6": 15, "7 to 12": 5}, "modes_that_carry_the_most_heat": [{"branch": 3, "at": "q = (1/21, 0, 4/9)", "equivalent_wavevectors": 12, "frequency_cm-1": 97, "speed_km_per_s": 12, "lifetime_ps": 96, "percent_of_heat": 2.3}, {"branch": 2, "at": "q = (1/21, 0, 4/9)", "equivalent_wavevectors": 12, "frequency_cm-1": 96, "speed_km_per_s": 12, "lifetime_ps": 84, "percent_of_heat": 2.0}, {"branch": 6, "at": "q = (1/21, 0, 1/9)", "equivalent_wavevectors": 12, "frequency_cm-1": 150, "speed_km_per_s": 19, "lifetime_ps": 29, "percent_of_heat": 1.9}, {"branch": 2, "at": "q = (1/21, 0, 1/9)", "equivalent_wavevectors": 12, "frequency_cm-1": 92, "speed_km_per_s": 12, "lifetime_ps": 52, "percent_of_heat": 1.9}, {"branch": 3, "at": "q = (1/21, 0, 1/3)", "equivalent_wavevectors": 12, "frequency_cm-1": 99, "speed_km_per_s": 11, "lifetime_ps": 73, "percent_of_heat": 1.7}, {"branch": 2, "at": "q = (1/21, 0, 1/3)", "equivalent_wavevectors": 12, "frequency_cm-1": 94, "speed_km_per_s": 12, "lifetime_ps": 61, "percent_of_heat": 1.5}, {"branch": 6, "at": "q = (1/21, 0, 2/9)", "equivalent_wavevectors": 12, "frequency_cm-1": 149, "speed_km_per_s": 19, "lifetime_ps": 24, "percent_of_heat": 1.5}, {"branch": 2, "at": "q = (1/21, 0, 2/9)", "equivalent_wavevectors": 12, "frequency_cm-1": 93, "speed_km_per_s": 12, "lifetime_ps": 52, "percent_of_heat": 1.5}], "heat_capacity_weighted_anharmonic_linewidth_percent_of_frequency": 0.43, "cubic_forces_at_classical_thermal_displacements_percent_of_harmonic": 9, "four_phonon_percent_of_heat_carrying_phonons_scattering": 7, "tunnelling_percent_of_conductivity": 0}, "measured": ["Measured: thermal conductivity 0.2 W/(cm K) (hexagonal, ceramic, 293 K, hot-pressed).", "Measured: thermal conductivity 602 W/(m K) (h-BN, in the basal plane, 298 K, trilayer, uncertainty 247).", "Measured: thermal conductivity 2.9 W/(m K) (hexagonal (α-BN), along c).", "Measured: thermal conductivity 0.19 W/(cm K), or 19 W/(m K) (hexagonal, ceramic, 323 K, hot-pressed, parallel to pressing direction).", "Measured: thermal conductivity 400 W/(m K) (hexagonal, in the basal plane).", "Measured: thermal conductivity 1.7 W/(m K) (hexagonal, polycrystal, along c, 298 K, pyrolytic BN, textured).", "Measured: thermal conductivity 4.8 W/(m K) (along c, 295 K, time-domain thermoreflectance)."], "ground_state": {"method": "r²SCAN+rVV10", "program": "dft", "energy_above_hull_meV_per_atom": 0, "magnetic_order": "none"}, "notes_on_the_results": {"notes": ["The conductivity would be 20% higher without four-phonon scattering, and 18% lower in the relaxation-time approximation.", "Our own correction for the longest sound waves, which phono3py's mesh samples poorly, gives 2% of the conductivity.", "By the fitted force constants, the lowest optical mode at Γ is 42 cm⁻¹, moving the atoms mostly perpendicular to c, with 56% of its kinetic energy on N and 44% on B; and the lowest mode of the waves that double the cell, at A, is 30 cm⁻¹, moving the atoms mostly perpendicular to c, with 56% of its kinetic energy on N and 44% on B. Under 40 cm⁻¹ the fit can be off by tens of cm⁻¹, and can hide a weak instability.", "In its harmonic spectrum, by frozen waves, a mode at Γ or on the zone's boundary is too soft, beside the calculation's noise, to be sure of its frequency or that it's real."]}, "run_times": {"this_property": ["Drawing of randomly displaced supercells: 1 s on 4 vCPUs (AMD EPYC).", "r²SCAN+rVV10 single point, 84 runs: from 5 s to 10 s (both of those: 20 atoms, 12 k-points) on 4 vCPUs (AMD EPYC), summing to 9.4 min.", "r²SCAN+rVV10 single point, 4 runs (32 atoms, 24 k-points): 5 to 6 s each on 16 vCPUs (AMD EPYC), summing to 21 s.", "r²SCAN DFPT permittivity and Born charges with their ground state (4 atoms, 324 k-points, further k-points of its own for the field's response): 8 s on 4 vCPUs (AMD EPYC).", "phono3py and FourPhonon, phonon Boltzmann transport with three-phonon scattering and randomly sampled four-phonon processes, after a fit of force constants to given forces (4 atoms, 3,969 three-phonon q-points): 5.0 min on 16 vCPUs (AMD EPYC).", "Together these used 2.1 vCPU-hours."]}}